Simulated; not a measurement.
{"formula": "Tl3PmY2S6", "space_group": "C2/m", "property": "electric field gradients and quadrupole couplings", "method": {"name": "r²SCAN+rVV10", "program": "our DFT code", "known_error": "In our tests on 74 crystals, 83 quadrupole couplings of various elements lay typically 10% from the measured ones, and within 25% four times in five, though small ones can be far off."}, "notes": ["The gradients are for atoms at rest. Vzz is the tensor's principal value of largest size. A coupling is the size of eQVzz/h, for the isotope's tabulated quadrupole moment Q (Stone, IAEA, INDC(NDS)-0833, 2021). A site's number counts its element's sites in the structure's order.", "Spin–orbit coupling is left out, which can move the gradients at and beside Tl. In our tests it moved some heavy elements' by next to nothing, and Bi's in Bi₂Se₃ by over half.", "We haven't compared a gradient at Tl1 and Tl2 with measurement, so the known error doesn't cover it.", "Any hyperfine field from the 4f moments of Pm is left out.", "The remaining notes are on the crystal's structure and ground state.", "Pm is calculated as trivalent, with its 4f electrons held in the core, so their moment and levels are left out. Its PAW file is pslibrary's, regenerated with an added f projector that was set by agreement with VASP.", "The gap in r²SCAN+rVV10 is typically 20 to 30% too narrow, by our tests.", "With spin–orbit coupling a gap in r²SCAN+rVV10 is usually too narrow, so it needn't be nearer the real one than the gap without.", "The ground state's values with spin–orbit coupling are our DFT code's without it, plus the changes that VASP finds in r²SCAN, since our DFT code can't add it with our PAW files that hold 4f electrons in the core."], "caution": "The crystal's structure or ground state is in some doubt; see the notes after the results.", "structure": {"cell": {"a": 6.988, "b": 12.102, "c": 7.804, "beta": 107.36}, "sites": [["Tl", "2a", 0, 0, 0], ["Tl", "4g", 0, 0.3347, 0], ["Pm", "2d", 0, 0.5, 0.5], ["Y", "4h", 0, 0.1668, 0.5], ["S", "4i", 0.2265, 0, 0.7008], ["S", "8j", 0.2378, 0.3297, 0.7027]], "relaxed_in": "r²SCAN+rVV10", "starting_structure": "a calculated one from the Alexandria database"}, "values": {"sites": {"Tl1": {"Vzz_1e21_V_per_m2": -7.6, "asymmetry": 0.17}, "Tl2": {"Vzz_1e21_V_per_m2": -7.27, "asymmetry": 0.15}, "Pm": {"Vzz_1e21_V_per_m2": null}, "Y": {"Vzz_1e21_V_per_m2": 1.45, "asymmetry": 0.13}, "S1": {"Vzz_1e21_V_per_m2": 1.0, "asymmetry": 0.34, "Vzz_axis": "at 55° to its shortest bond (to Y)", "isotope": "33S", "quadrupole_coupling_size_MHz": 1.68, "highest_NQR_line_MHz": 0.854}, "S2": {"Vzz_1e21_V_per_m2": 1.11, "asymmetry": 0.24, "Vzz_axis": "at 54° to its shortest bond (to Y)", "isotope": "33S", "quadrupole_coupling_size_MHz": 1.86, "highest_NQR_line_MHz": 0.941}}}, "ground_state": {"method": "r²SCAN+rVV10", "program": "our DFT code", "energy_above_hull_meV_per_atom": 2, "magnetic_order_without_4f_moments": "none"}, "notes_on_the_results": {"notes": ["In 10²¹ V/m², Vzz comes out as +4.67 (asymmetry 0.18) at Pm. That isn't given as a value, since the 4f electrons are frozen as a round shell, which leaves out their own gradient.", "By Löwdin's projections, S1's p orbital along the axis of Vzz holds 1.57 electrons, and the two across it 1.60 each on average; S2's p orbital along the axis of Vzz holds 1.57 electrons, and the two across it 1.60 each on average. These counts move charge from anions to cations, so they compare only between sites with like neighbours, and to about 0.03 electron. In our tests an imbalance of under 0.2 electron followed the gradient poorly.", "The remaining notes are on the crystal's structure and ground state.", "The ground state's band edges weren't searched for again with spin–orbit coupling, so its gap with that may be too wide."]}, "run_times": {"this_property": ["Our DFT code, r²SCAN+rVV10 single point with electric field gradients (12 atoms, 135 k-points): 14 s on 16 vCPUs (Intel Xeon).", "Our DFT code, r²SCAN+rVV10 single point (12 atoms, 135 k-points): 15 s on 16 vCPUs (Intel Xeon).", "Together these used 7.7 vCPU-minutes."]}}